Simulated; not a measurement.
{"formula": "C20H20CdN2O8", "space_group": "P-1", "property": "effective masses", "method": {"name": "r²SCAN+rVV10 without spin–orbit coupling or phonons, as the bare bands' conductivity masses, averaged over each edge's carriers at 300 K", "program": "The DFT code and BoltzTraP2 26.3.1"}, "notes": ["A carrier's mass is the harmonic mean over directions.", "The distance to the next band is the least at one k-point, among the states within 0.1 eV of the edge.", "A density-of-states mass gives the effective density of states at 300 K, and can lie under the conductivity mass where a band isn't parabolic.", "Values are capped at 50 mₑ. A heavier mass is only rough, and the interpolation's noise can make it far too light.", "Coordinates of k are in the reciprocal axes of the conventional cell.", "The remaining notes are on the crystal's structure and ground state.", "The gap in r²SCAN+rVV10 is typically 20 to 30% too narrow, by our tests."], "caution": "Some of these results are doubtful; see the notes after them.", "values": {"electron_mass_mₑ": 4.6, "electron_masses_by_direction_mₑ": {"at 3° from a": 1.9, "at 12° from [111]": 8.7, "at 18° from [01−1]": "over 50"}, "electron_mass_within_layers_mₑ": 5.6, "electron_density_of_states_mass_mₑ": 6.3, "effective_density_of_conduction_states_at_300_K_per_cm3": 3.9e+20, "conduction_bottom_at": "zone-boundary point k = (0.5, −0.5, 0.5)", "distance_to_the_next_conduction_band_eV": 1.11, "hole_mass_mₑ": 42, "hole_masses_by_direction_mₑ": {"at 8° from the normal to the ac plane": 28, "at 26° from a": 50, "at 17° from c": "over 50"}, "hole_mass_within_layers_mₑ": 44, "hole_density_of_states_mass_mₑ": 11, "effective_density_of_valence_states_at_300_K_per_cm3": 9.4e+20, "valence_top_at": "zone-boundary point k = (0.5, −0.5, 0)", "distance_to_the_next_valence_band_eV": 0.9}, "structure": {"cell": {"a": 5.702, "b": 8.022, "c": 10.89, "alpha": 105.05, "beta": 97.14, "gamma": 99.75}, "sites": [["N", "2i", 0.0028, 0.1993, 0.1983], ["H", "2i", 0.1316, 0.7714, 0.3889], ["H", "2i", 0.1294, 0.9894, 0.595], ["H", "2i", 0.2377, 0.5568, 0.2591], ["H", "2i", 0.264, 0.2579, 0.9419], ["H", "2i", 0.3082, 0.7284, 0.8701], ["H", "2i", 0.3203, 0.5154, 0.6666], ["H", "2i", 0.3143, 0.146, 0.2838], ["H", "2i", 0.3287, 0.3523, 0.4967], ["H", "2i", 0.389, 0.54, 0.1252], ["H", "2i", 0.4719, 0.1478, 0.9332], ["Cd", "1a", 0, 0, 0], ["C", "2i", 0.0013, 0.4377, 0.437], ["C", "2i", 0.1411, 0.7137, 0.1351], ["C", "2i", 0.1704, 0.7075, 0.7864], ["C", "2i", 0.1771, 0.5884, 0.6701], ["C", "2i", 0.1772, 0.2242, 0.2997], ["C", "2i", 0.1833, 0.3409, 0.4191], ["C", "2i", 0.2947, 0.8694, 0.4369], ["C", "2i", 0.2917, 0.9928, 0.5527], ["C", "2i", 0.3254, 0.6315, 0.2006], ["C", "2i", 0.4943, 0.1244, 0.6162], ["O", "2i", 0.0745, 0.3637, 0.8873], ["O", "2i", 0.2274, 0.8539, 0.1075], ["O", "2i", 0.3502, 0.1838, 0.9848], ["O", "2i", 0.4652, 0.2434, 0.7254]], "relaxed_in": "r²SCAN+rVV10", "starting_structure": "a measured one from the Crystallography Open Database"}, "ground_state": {"method": "r²SCAN+rVV10", "program": "dft", "energy_above_hull_meV_per_atom": 189, "magnetic_order": "none"}, "notes_on_the_results": {"notes": ["Electrons, whose edge lies at the zone-boundary point k = (0.5, −0.5, 0.5): 1.88 mₑ at 3° from a, 8.69 at 12° from [111] and 410 at 18° from [01−1], with a harmonic mean of 4.63. Within the layers the mass runs from 3.90 mₑ at 6° from [1−10] to 10.1 at 9° from the normal to the ab plane, with a harmonic mean of 5.63. Their density-of-states mass, with all bands and valleys, is 6.26 mₑ. At the edge's own wavevector, the next band lies 1.34 eV higher. Among the states within 0.1 eV of the edge, that vertical distance falls to about 1.11 eV.", "Holes, whose edge lies at the zone-boundary point k = (0.5, −0.5, 0): 27.6 mₑ at 8° from the normal to the ac plane, 49.9 at 26° from a and 67 at 17° from c, with a harmonic mean of 42.2. Within the layers the mass runs from 36.1 mₑ at 24° from [1−10] to 57 at 3° from [101], with a harmonic mean of 44.0, or 41.9 with the heavier counted as 50. Their density-of-states mass, with all bands and valleys, is 11.2 mₑ. At the edge's own wavevector, the next band lies 1.01 eV lower. Among the states within 0.1 eV of the edge, that vertical distance falls to about 0.90 eV.", "The remaining notes are on the crystal's structure and ground state.", "Its volume ends 5% smaller than in the measured structure from which it began. The calculation leaves out thermal and zero-point expansion."], "on_the_method": {"known_error": "We have no test on bands as narrow as its electrons' and holes', whose masses depend strongly on the functional, and whose real carriers often hop as small polarons."}}, "run_times": {"this_property": ["r²SCAN+rVV10 single point with band energies, 4 runs (51 atoms, 24 k-points): from 13 s (bands at 71 k-points) to 44 s (bands at 320 k-points) on 16 vCPUs (AMD EPYC), summing to 2.2 min.", "BoltzTraP2, band interpolation and Boltzmann transport (51 atoms, 2 bands, 282 irreducible k-points): 2 s on 4 vCPUs (AMD EPYC).", "Together these used 35 vCPU-minutes."]}}